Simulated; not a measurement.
{"material": "amorphous SiO₂/largely crystalline HfO₂ with an oxide layer of 50% Lu and 50% Nb, at 3.6×10¹⁴ cations/cm²", "family": "thinner and thicker dipole layers between amorphous silica and largely crystalline hafnia", "design": {"dopant": "Lu", "codopant": "Nb", "share": 50, "cations": 4}, "added_cations_1e14_per_cm2": {"Lu": 1.81, "Nb": 1.81}, "method": "Learned potentials made this structure. NEP89 quenched the two films, and PET-MAD relaxed them, and then, with every mass set to 25 u, melted the middle of the stack at 5000 K, held it at 3200 K for 4.5 ps, cooled it to 1400 K in 9 ps and then to 100 K, and relaxed it. r²SCAN at 500 eV (PAW, Γ point, dipole correction) then relaxed it for up to 12 steps, towards 0.12 eV/Å. Atoms tagged 0 stayed where the potentials put them, and those tagged 2 moved as one body. The undoped stacks' and crystalline oxides' values were calculated beforehand in the DFT code, with the same PAW files. A threshold shift is the vacuum step of a blank, which is the same stack with a layer of HfO₂, less this stack's. The blank's layer has as many cations as this one. What HSE06 adds to the blank is taken from a blank with eight. No cell was tested for whether bonds still join the silica to the hafnia.", "check_against_measurements": "At this dose the method failed its check. With La, Al and Y, mean shifts from the blank were 0.165 V off, where predicting no shift gives 0.166, though the three came out in the measured order. From the stack with no layer, which wasn't the check's zero, they were 0.05 V off. The measured values were interpolated or scaled from other doses, and the other elements and quantities are unchecked at this one. No measured shift was compared for Lu. No measured shift was compared for Nb.", "limits": "There is no silicon channel, gate metal or fixed charge, and the layer was put at the interface by hand. The potentials have no explicit long-range electrostatics. PET-MAD's energies favour large dipoles more than r²SCAN's do, so it probably exaggerates differences between layers. The slab's free faces can set its gap. The melt's height is fixed by an assumed volume for each oxide, which the added thickness mostly repeats.", "note": "This is one small glass. Its step scatters from glass to glass by 0.6 to 1.2 V, depending on the layer, so only the mean of many is a prediction. A state's shares are as the DFT code divides it among the atoms, and another division would give other shares.", "zero_of_the_shifts": "The blank only adds HfO₂ to HfO₂, which should shift nothing, yet its vacuum step lies 0.21 ± 0.05 V from that of the stack with no layer, for an unknown cause. So the zero of these shifts is unsure by about that much, and those from the blank were mostly more negative than the measured ones. This layer's mean shift is negative from the blank and positive from the stack with no layer, so the calculation doesn't show which way it moves a threshold.", "threshold_shift_of_all_cells_V": {"mean": -0.045, "standard_error": 0.076, "cells": 127, "mean_from_the_stack_with_no_layer": 0.175}, "r2SCAN": {"vacuum_step_hafnia_less_silica_eV": -1.739, "slab_gap_eV": 2.725, "highest_filled_state_shares": {"O": 0.92, "Si": 0.03, "Hf": 0.01, "Nb": 0.01, "Lu": 0.03}, "lowest_empty_state_shares": {"O": 0.34, "Si": 0.0, "Hf": 0.1, "Nb": 0.56, "Lu": 0.0}, "threshold_shift_V": 1.414, "largest_force_left_eV_per_angstrom": 0.102, "dopants": {"Lu": {"effective_coordination_number": 4.5, "oxygen_bond_angstrom": 2.176, "share_of_its_oxygens_on_Si": 0.67, "share_of_its_oxygens_on_Hf": 0.22}, "Nb": {"effective_coordination_number": 4.6, "oxygen_bond_angstrom": 1.926, "share_of_its_oxygens_on_Si": 0.09, "share_of_its_oxygens_on_Hf": 0.73}}, "Si_O_Si_bridges": 41, "oxygens_on_one_Si": 14, "O_O_bonds": 0}, "structure_from_the_learned_potentials": {"cell_angstrom": [10.5, 10.5, 28.0], "elements": "O Si O O O O Si O O O Si O O O Si O O Si O Si O Si O O O Si O Si Si O Si Si O O O O Si O O O O O Si O O O O O Si Si Si Si O O O O O O O O Si O O Si Si Si O O Si O Si O Hf O O O Hf Hf Hf O O O Hf Hf O O O Hf Hf O O Hf O O O O Hf O O Hf Hf Hf O O O O O O Hf O Hf O O O O O Hf O Hf Hf O Hf O Hf O O O O O O Hf O Hf O O O O O Hf Hf O O O O O Nb Nb Lu O O O O O Lu O O", "tags": "101011110110010110111010100010111101110000100001001010100100000101101100222222211122122112121111122112221122211121212121212121212211221212111211111111111111", "positions_angstrom": [[6.715, 0.636, 11.128], [9.276, 6.598, 8.777], [2.646, 9.132, 11.251], [2.996, 5.014, 5.06], [7.02, 3.124, 10.801], [5.05, 8.253, 10.562], [8.08, 6.616, 11.644], [0.399, 10.368, 11.939], [1.563, 6.036, 6.791], [8.978, 6.365, 10.335], [10.492, 1.469, 11.653], [9.256, 2.443, 7.345], [2.486, 1.594, 8.785], [9.836, 1.078, 17.333], [8.118, 1.306, 7.234], [9.167, 1.538, 10.691], [0.929, 2.292, 15.634], [5.619, 5.34, 8.331], [5.663, 1.417, 13.574], [0.351, 2.353, 17.156], [6.894, 5.569, 11.541], [3.418, 9.474, 7.314], [2.752, 4.166, 9.782], [8.483, 7.932, 8.259], [1.337, 4.115, 13.733], [4.455, 5.193, 5.763], [5.246, 6.572, 5.401], [1.819, 4.564, 6.128], [1.778, 9.567, 12.53], [4.248, 5.209, 7.421], [0.249, 3.075, 14.339], [1.786, 2.892, 9.541], [3.105, 5.723, 11.796], [8.881, 6.682, 13.048], [0.328, 7.123, 8.724], [5.319, 7.166, 13.054], [6.571, 0.366, 12.733], [3.061, 7.045, 9.563], [0.644, 3.569, 8.632], [4.739, 2.2, 7.477], [10.146, 8.079, 6.35], [4.772, 8.794, 6.738], [5.789, 8.254, 11.977], [6.522, 4.073, 7.812], [7.016, 1.912, 6.2], [3.622, 9.763, 8.917], [6.17, 6.789, 7.859], [5.512, 9.636, 12.734], [5.922, 2.996, 6.721], [5.887, 7.631, 6.486], [7.576, 1.673, 10.261], [8.675, 8.676, 6.833], [10.365, 2.032, 13.135], [8.685, 10.321, 6.882], [1.187, 2.258, 10.899], [0.257, 4.085, 6.024], [2.465, 3.141, 6.649], [6.538, 6.594, 15.743], [2.119, 8.528, 7.167], [7.323, 1.287, 8.648], [10.026, 3.853, 7.478], [3.101, 0.407, 6.581], [5.366, 3.873, 5.461], [3.545, 8.551, 10.045], [0.922, 7.451, 7.23], [6.452, 4.092, 12.005], [3.668, 0.392, 16.984], [9.201, 5.213, 7.878], [3.445, 5.572, 10.246], [5.031, 5.31, 9.829], [3.167, 1.871, 7.329], [7.318, 8.254, 5.996], [9.779, 2.363, 21.41], [8.424, 9.367, 22.871], [3.174, 5.863, 22.881], [8.424, 5.862, 22.872], [9.792, 5.862, 21.403], [7.123, 4.11, 22.51], [9.792, 9.364, 21.402], [4.368, 3.974, 17.46], [1.75, 7.94, 16.839], [5.635, 1.693, 15.981], [1.877, 7.613, 22.51], [7.129, 7.614, 22.502], [4.392, 5.772, 19.26], [8.366, 0.627, 20.92], [5.974, 2.365, 22.938], [8.491, 0.758, 18.746], [4.722, 7.254, 14.921], [3.116, 4.105, 20.929], [9.978, 8.756, 15.186], [1.87, 0.615, 22.518], [7.987, 0.008, 13.354], [1.889, 5.787, 18.597], [2.749, 6.686, 14.517], [10.32, 6.157, 15.567], [2.947, 4.213, 18.855], [0.722, 2.363, 22.94], [5.645, 4.111, 21.126], [4.016, 0.726, 14.82], [8.772, 4.176, 18.795], [4.54, 5.863, 21.408], [0.396, 4.111, 21.127], [5.984, 5.868, 22.93], [7.236, 2.736, 18.688], [6.588, 3.953, 16.476], [3.128, 7.615, 20.926], [5.644, 0.617, 21.126], [4.528, 2.364, 21.417], [9.563, 2.357, 19.445], [2.762, 0.494, 18.786], [6.538, 0.475, 18.029], [5.985, 9.362, 22.932], [4.966, 9.287, 15.389], [5.655, 7.615, 21.114], [4.353, 7.387, 17.168], [7.123, 0.616, 22.509], [7.326, 5.683, 18.485], [4.539, 9.365, 21.41], [8.413, 7.54, 18.894], [3.166, 2.366, 22.898], [2.751, 7.611, 18.599], [8.367, 4.104, 20.921], [5.674, 5.681, 17.38], [0.733, 5.867, 22.934], [4.287, 9.377, 19.156], [3.173, 9.366, 22.882], [4.329, 2.187, 19.213], [0.396, 0.618, 21.127], [3.115, 0.627, 20.931], [3.146, 4.789, 13.534], [3.648, 2.678, 14.541], [1.871, 4.11, 22.517], [8.416, 2.365, 22.889], [7.195, 3.965, 13.481], [0.406, 7.614, 21.117], [10.1, 3.776, 17.42], [8.379, 7.615, 20.916], [5.344, 9.396, 17.411], [5.63, 3.326, 14.652], [6.856, 8.257, 17.994], [0.732, 9.36, 22.933], [9.66, 5.954, 19.313], [9.219, 9.376, 19.201], [9.392, 3.713, 14.814], [0.921, 7.537, 15.246], [5.679, 2.407, 17.709], [8.397, 5.454, 14.81], [2.647, 10.415, 13.605], [1.018, 8.324, 13.231], [4.634, 5.112, 14.962], [4.929, 3.899, 12.541], [1.7, 2.309, 18.212], [9.354, 8.971, 13.244], [7.412, 8.122, 11.648], [1.751, 9.372, 18.986]]}, "structure_after_r2SCAN": {"cell_angstrom": [10.5, 10.5, 28.0], "elements": "O Si O O O O Si O O O Si O O O Si O O Si O Si O Si O O O Si O Si Si O Si Si O O O O Si O O O O O Si O O O O O Si Si Si Si O O O O O O O O Si O O Si Si Si O O Si O Si O Hf O O O Hf Hf Hf O O O Hf Hf O O O Hf Hf O O Hf O O O O Hf O O Hf Hf Hf O O O O O O Hf O Hf O O O O O Hf O Hf Hf O Hf O Hf O O O O O O Hf O Hf O O O O O Hf Hf O O O O O Nb Nb Lu O O O O O Lu O O", "tags": "101011110110010110111010100010111101110000100001001010100100000101101100222222211122122112121111122112221122211121212121212121212211221212111211111111111111", "positions_angstrom": [[6.801, 0.551, 11.096], [9.276, 6.598, 8.777], [2.712, 9.049, 11.237], [2.996, 5.014, 5.06], [7.08, 3.064, 10.761], [5.106, 8.216, 10.466], [8.117, 6.569, 11.627], [0.465, 10.29, 11.876], [1.563, 6.036, 6.791], [9.028, 6.337, 10.332], [10.539, 1.387, 11.601], [9.256, 2.443, 7.345], [2.486, 1.594, 8.785], [10.103, 0.884, 17.18], [8.118, 1.306, 7.234], [9.22, 1.456, 10.64], [1.125, 2.122, 15.488], [5.619, 5.34, 8.331], [5.717, 1.34, 13.478], [0.618, 2.161, 17.032], [6.951, 5.508, 11.503], [3.418, 9.474, 7.314], [2.778, 4.144, 9.741], [8.483, 7.932, 8.259], [1.419, 3.984, 13.636], [4.455, 5.193, 5.763], [5.246, 6.572, 5.401], [1.819, 4.564, 6.128], [1.822, 9.479, 12.491], [4.248, 5.209, 7.421], [0.353, 2.938, 14.27], [1.791, 2.887, 9.53], [3.122, 5.661, 11.773], [8.921, 6.626, 13.03], [0.328, 7.123, 8.724], [5.332, 7.082, 12.944], [6.625, 0.265, 12.684], [3.079, 7.013, 9.528], [0.644, 3.569, 8.632], [4.739, 2.2, 7.477], [10.146, 8.079, 6.35], [4.772, 8.794, 6.738], [5.817, 8.188, 11.894], [6.522, 4.073, 7.812], [7.016, 1.912, 6.2], [3.622, 9.763, 8.917], [6.17, 6.789, 7.859], [5.532, 9.566, 12.654], [5.922, 2.996, 6.721], [5.887, 7.631, 6.486], [7.629, 1.615, 10.24], [8.675, 8.676, 6.833], [10.387, 1.908, 13.092], [8.685, 10.321, 6.882], [1.21, 2.24, 10.889], [0.257, 4.085, 6.024], [2.465, 3.141, 6.649], [6.677, 6.492, 15.593], [2.119, 8.528, 7.167], [7.323, 1.287, 8.648], [10.026, 3.853, 7.478], [3.101, 0.407, 6.581], [5.366, 3.873, 5.461], [3.585, 8.511, 10.001], [0.922, 7.451, 7.23], [6.517, 4.028, 11.952], [3.837, 0.174, 16.86], [9.201, 5.213, 7.878], [3.458, 5.546, 10.222], [5.052, 5.292, 9.832], [3.167, 1.871, 7.329], [7.318, 8.254, 5.996], [10.057, 2.158, 21.247], [8.702, 9.162, 22.708], [3.451, 5.658, 22.717], [8.701, 5.658, 22.709], [10.069, 5.657, 21.24], [7.4, 3.906, 22.346], [10.069, 9.159, 21.239], [4.601, 3.776, 17.302], [1.9, 7.771, 16.757], [5.775, 1.538, 15.871], [2.155, 7.408, 22.347], [7.406, 7.409, 22.339], [4.69, 5.547, 19.102], [8.643, 0.422, 20.757], [6.252, 2.16, 22.775], [8.756, 0.56, 18.579], [4.806, 7.141, 14.833], [3.393, 3.9, 20.766], [10.071, 8.662, 15.19], [2.147, 0.41, 22.354], [8.009, -0.102, 13.366], [2.157, 5.61, 18.524], [2.828, 6.575, 14.451], [10.388, 6.056, 15.542], [3.193, 4.017, 18.701], [0.999, 2.158, 22.777], [5.922, 3.906, 20.962], [4.102, 0.6, 14.747], [9.059, 3.994, 18.634], [4.817, 5.658, 21.245], [0.673, 3.906, 20.964], [6.261, 5.663, 22.767], [7.539, 2.552, 18.49], [6.792, 3.809, 16.311], [3.406, 7.41, 20.763], [5.921, 0.412, 20.963], [4.805, 2.16, 21.254], [9.836, 2.146, 19.286], [2.994, 0.292, 18.665], [6.8, 0.298, 17.848], [6.262, 9.157, 22.769], [5.148, 9.148, 15.276], [5.932, 7.41, 20.951], [4.538, 7.243, 17.051], [7.4, 0.411, 22.346], [7.651, 5.492, 18.187], [4.816, 9.16, 21.247], [8.682, 7.352, 18.713], [3.443, 2.161, 22.735], [2.97, 7.448, 18.476], [8.644, 3.899, 20.758], [5.887, 5.524, 17.222], [1.01, 5.662, 22.771], [4.53, 9.205, 19.018], [3.451, 9.161, 22.719], [4.61, 1.999, 19.067], [0.673, 0.413, 20.964], [3.392, 0.422, 20.768], [3.216, 4.696, 13.487], [3.75, 2.555, 14.499], [2.148, 3.905, 22.353], [8.694, 2.16, 22.726], [7.288, 3.867, 13.403], [0.684, 7.409, 20.954], [10.438, 3.609, 17.322], [8.657, 7.41, 20.753], [5.589, 9.227, 17.274], [5.716, 3.206, 14.57], [7.052, 8.055, 17.93], [1.009, 9.156, 22.77], [9.923, 5.766, 19.172], [9.486, 9.177, 19.039], [9.519, 3.575, 14.813], [1.006, 7.419, 15.191], [5.943, 2.249, 17.576], [8.478, 5.308, 14.753], [2.686, 10.299, 13.584], [1.064, 8.229, 13.186], [4.74, 5.011, 14.926], [4.998, 3.838, 12.497], [1.973, 2.112, 18.07], [9.409, 8.889, 13.257], [7.444, 8.066, 11.605], [1.976, 9.187, 18.9]]}, "run_times": ["melt and quench of 2 cells with the learned potential PET-MAD, 64 runs (156 atoms): 2,317 to 8,830 s each on 4 vCPUs (AMD EPYC, Intel Xeon).", "r²SCAN relaxation, 128 runs (156 atoms): 82 to 700 s each on 16 vCPUs (AMD EPYC, Intel Xeon).", "HSE06 single point, 4 runs (156 atoms): 394 to 645 s each on 16 vCPUs (AMD EPYC, Intel Xeon)."]}